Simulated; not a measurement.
{"formula": "CdAuO2", "space_group": "P-1", "property": "band gap", "method": {"name": "HSE06, without phonons or spin–orbit coupling, but for the values that name the coupling", "program": "dft", "known_error": "In our one test on a compound with trivalent Cu, Ag or Au, the mixed-valent AgO, HSE06's gap was a few tenths of an eV narrower than the measured one, though it often overstates other metals' gaps between d levels."}, "notes": ["HSE06's band edges were sought on its k-mesh, at points where the ground state's bands lie at or near their edges, and where its own levels pointed to a narrower gap. So a place that symmetry doesn't fix is usually taken from those bands, and is only rough.", "The change that spin–orbit coupling makes to the gap is from HSE06 made self-consistent with it.", "Coordinates of k are in the reciprocal axes of the conventional cell."], "caution": "The crystal's structure or ground state is in some doubt; see the notes after the results.", "values": {"band_gap_eV": 2.16, "gap_type": "indirect", "valence_top_at": "zone-boundary point k = (0.5, −0.5, 0)", "conduction_bottom_at": "near k = (0.16, 0.36, 0.51)", "least_direct_gap_eV": 2.58, "least_direct_gap_at": "Γ", "band_gap_with_spin_orbit_eV": 2.16, "least_direct_gap_with_spin_orbit_eV": 2.53}, "structure": {"cell": {"a": 4.059, "b": 5.499, "c": 5.989, "alpha": 64.34, "beta": 73.79, "gamma": 86.64}, "sites": [["Cd", "2i", 0.2258, 0.7301, 0.53], ["Au", "1a", 0, 0, 0], ["Au", "1e", 0.5, 0.5, 0], ["O", "2i", 0.1814, 0.1611, 0.1913], ["O", "2i", 0.2188, 0.2806, 0.6413]], "relaxed_in": "r²SCAN", "starting_structure": "a calculated one from the Materials Project"}, "ground_state": {"method": "r²SCAN", "program": "dft", "energy_above_hull_meV_per_atom": 53, "band_gap_eV": 1.17, "band_gap_with_spin_orbit_eV": 1.18, "magnetic_order": "none"}, "notes_on_the_results": {"notes": ["In hindsight, the test on AgO probably shows no error of HSE06's.", "The remaining notes are on the crystal's structure and ground state.", "Learned potentials relaxed some other structures of this formula and put them higher, and DFT didn't calculate them, so one may still be lower."]}, "run_times": {"this_property": ["HSE06 single point with band energies, 2 runs (8 atoms): 12 s (36 k-points, bands at 2 k-points) and 43 s (140 k-points, bands at 6 k-points) on 16 vCPUs (Intel Xeon).", "HSE06+SOC single point with band energies (8 atoms, 36 k-points, bands at 2 k-points): 2.3 min on 16 vCPUs (Intel Xeon).", "Together these used 51 vCPU-minutes."]}}